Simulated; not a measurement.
{"formula": "KYHgCl6", "space_group": "P-31c", "property": "Bader charges", "method": {"name": "r²SCAN+rVV10, with Bader's analysis of the density", "program": "our DFT code", "known_error": "In our tests on over 100 crystals, our DFT code's and VASP's mean charges of an element differed by 0.01 e in the median, and by about 0.3 e at most, in perchlorates, where our DFT code's match a calculation with all the electrons."}, "notes": ["A Bader charge is not an oxidation state: in a salt it's usually smaller, and in an alloy it also counts how the atoms share the space.", "Our own script averages the atoms' charges, and gives any maximum of the density on a bond between two like atoms of a non-metal or metalloid to those atoms.", "The values leave out spin–orbit coupling.", "The remaining notes are on the crystal's structure and ground state.", "The gap of a halide in r²SCAN+rVV10 is typically 25 to 35% too narrow, by our tests."], "structure": {"cell": {"a": 6.885, "c": 13.142}, "sites": [["K", "2b", 0, 0, 0], ["Y", "2c", "1/3", "2/3", 0.25], ["Hg", "2d", "2/3", "1/3", 0.25], ["Cl", "12i", 0.004, 0.3709, 0.134]], "relaxed_in": "r²SCAN+rVV10", "starting_structure": "a calculated one from the Alexandria database"}, "values": {"mean_charges_e": {"K": 0.88, "Y": 2.19, "Hg": 0.98, "Cl": -0.67}, "mean_basin_volumes_Å3": {"K": 21.7, "Y": 13.9, "Hg": 19.7, "Cl": 34.7}}, "ground_state": {"method": "r²SCAN+rVV10", "program": "our DFT code", "energy_above_hull_meV_per_atom": 42, "magnetic_order": "none"}, "notes_on_the_results": {"notes": ["The basins leave out 2% of the cell, where the density is under 0.001 electrons per bohr³."]}, "run_times": {"this_property": ["Our DFT code, r²SCAN+rVV10 single point with Bader charges (18 atoms, 75 k-points): 27 s on 4 vCPUs (Intel Xeon)."]}}